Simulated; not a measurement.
{"formula": "ScMg", "space_group": "P4/nmm", "property": "orbital make-up of the electronic states", "method": {"name": "r²SCAN, with Löwdin's projections of the states", "program": "our DFT code", "known_error": "In our tests on 61 crystals, our DFT code and VASP agreed within 0.05 eV on a centre and 1 point on a share nine times in ten, but another choice of orbitals often changes a share by 10 to 60% of itself, and typically moves a centre by 0.1 eV, or by 0.3 for an early metal's d and 0.7 for a metal's p."}, "notes": ["Our DFT code projects the states on free atoms' orbitals, made orthogonal by Löwdin's method, and our own script averages over energy, so counts and shares are approximate.", "A shell's centre is the mean energy of the middle 80% of its filled states, over all its element's atoms, and its marks are the means around their 10% and 90% points. Its count includes its share of the bonds, so a formally empty shell has one too.", "Energies are from the Fermi level, and states are counted down to −17 eV. A shell may have gaps between its marks, so its centre is a mean and needn't be a level. Weight in a distant band can pull a mark far out, and the centre too.", "Densities of states are of both spins, and are converged to about 5%, except beside narrow peaks and in dips. Those at the Fermi level are averaged over about 0.1 eV, so beside a steep edge they take in its tail.", "The rest of the states lies in shells that aren't named, such as most elements' outer s, or in no orbital, as between the atoms. Most metals' empty p shells aren't projected on, so their neighbours' counts and shares take in part of that weight.", "The d shell of Sc is wide enough to take in part of the neighbours' states, so its weight in the filled states and at the Fermi level can be too high."], "caution": "The crystal's structure or ground state is in some doubt; see the notes after the results.", "values": {"filled_shells": {"Sc 3d": {"electrons_per_atom": 2.0, "centre_eV": -0.82, "lower_mark_eV": -2.1, "upper_mark_eV": -0.2}}, "states_at_the_fermi_level_per_eV_per_atom": 0.59, "mean_states_per_eV_per_atom_in_ranges_from_the_fermi_level": {"−1.5 to 0 eV": 0.85, "−0.3 to 0 eV": 0.86, "0 to 0.3 eV": 0.52, "0 to 1.5 eV": 0.89}, "shares_at_the_fermi_level_percent": {"Sc 3d": 67, "the rest": 33}, "states_at_the_fermi_level_per_eV_per_atom_of_its_element": {"Sc 3d": 0.79}}, "structure": {"origin_choice": 2, "cell": {"a": 3.256, "c": 8.949}, "sites": [["Sc", "2c", 0.25, 0.25, 0.1261], ["Mg", "2c", 0.25, 0.25, 0.6185]], "relaxed_in": "r²SCAN", "starting_structure": "a calculated one from the Alexandria database"}, "ground_state": {"method": "r²SCAN", "program": "our DFT code", "energy_above_hull_meV_per_atom": 0, "magnetic_order": "ferromagnetic", "kind_of_order_is_decided_in_this_method": false}, "notes_on_the_results": {"notes": ["Within 1.5 eV of the Fermi level the density of states, per eV and atom and averaged over about 0.1 eV, is highest (1.35) at +1.00 eV. Within 1.5 eV of the Fermi level it is lowest (0.51) at +0.25 eV.", "The remaining notes are on the crystal's structure and ground state.", "The magnetic order is undecided, since the lowest states are too close to rank with confidence. DFT often gives a metal weak moments that the real one lacks, so this one's may not be real."]}, "run_times": {"this_property": ["Our DFT code, r²SCAN single point with density of states (4 atoms, 484 k-points, 3,200-point k-mesh for the density of states, spin-polarised): 14 s on 16 vCPUs (AMD EPYC)."]}}